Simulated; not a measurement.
{"formula": "YSc2Al6", "space_group": "P6/mmm", "property": "orbital make-up of the electronic states", "method": {"name": "r²SCAN, with Löwdin's projections of the states", "program": "our DFT code", "known_error": "In our tests on 61 crystals, our DFT code and VASP agreed within 0.05 eV on a centre and 1 point on a share nine times in ten, but another choice of orbitals often changes a share by 10 to 60% of itself, and typically moves a centre by 0.1 eV, or by 0.3 for an early metal's d and 0.7 for a metal's p."}, "notes": ["Our DFT code projects the states on free atoms' orbitals, made orthogonal by Löwdin's method, and our own script averages over energy, so counts and shares are approximate.", "A shell's centre is the mean energy of the middle 80% of its filled states, over all its element's atoms, and its marks are the means around their 10% and 90% points. Its count includes its share of the bonds, so a formally empty shell has one too.", "Energies are from the Fermi level, and states are counted down to −17 eV. A shell may have gaps between its marks, so its centre is a mean and needn't be a level. Weight in a distant band can pull a mark far out, and the centre too.", "Densities of states are of both spins, and are converged to about 5%, except beside narrow peaks and in dips. Those at the Fermi level are averaged over about 0.1 eV, so beside a steep edge they take in its tail.", "The rest of the states lies in shells that aren't named, such as most elements' outer s, or in no orbital, as between the atoms. Most metals' empty p shells aren't projected on, so their neighbours' counts and shares take in part of that weight.", "The d shells of Y and Sc are wide enough to take in part of the neighbours' states, so their weight in the filled states and at the Fermi level can be too high."], "values": {"filled_shells": {"Y 4d": {"electrons_per_atom": 2.5, "centre_eV": -2.21, "lower_mark_eV": -5.9, "upper_mark_eV": -0.4}, "Sc 3d": {"electrons_per_atom": 2.0, "centre_eV": -1.67, "lower_mark_eV": -5.1, "upper_mark_eV": -0.3}, "Al 3p": {"electrons_per_atom": 2.3, "centre_eV": -3.06, "lower_mark_eV": -6.7, "upper_mark_eV": -0.9}}, "states_at_the_fermi_level_per_eV_per_atom": 0.35, "mean_states_per_eV_per_atom_in_ranges_from_the_fermi_level": {"−1.5 to 0 eV": 0.48, "−0.3 to 0 eV": 0.42, "0 to 0.3 eV": 0.31, "0 to 1.5 eV": 0.45}, "shares_at_the_fermi_level_percent": {"Sc 3d": 40, "Al 3p": 34, "Y 4d": 17, "the rest": 9}, "states_at_the_fermi_level_per_eV_per_atom_of_its_element": {"Y 4d": 0.55, "Sc 3d": 0.64, "Al 3p": 0.18}}, "structure": {"cell": {"a": 7.786, "c": 3.279}, "sites": [["Y", "1a", 0, 0, 0], ["Sc", "2c", "1/3", "2/3", 0], ["Al", "6k", 0.3366, 0, 0.5]], "relaxed_in": "r²SCAN", "starting_structure": "a calculated one from the Alexandria database"}, "ground_state": {"method": "r²SCAN", "program": "our DFT code", "energy_above_hull_meV_per_atom": 57, "magnetic_order": "none"}, "notes_on_the_results": {"notes": ["Within 1.5 eV of the Fermi level the density of states, per eV and atom and averaged over about 0.1 eV, is highest (0.88) at the upper end of that range. Within 1.5 eV of the Fermi level it is lowest (0.29) at +0.35 eV."]}, "run_times": {"this_property": ["Our DFT code, r²SCAN single point with density of states (9 atoms, 396 k-points, 2,000-point k-mesh for the density of states): 5 s on 16 vCPUs (AMD EPYC)."]}}